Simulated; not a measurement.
{"formula": "C17H17ClN2O", "space_group": "P-1", "property": "effective masses", "method": {"name": "r²SCAN+rVV10 without spin–orbit coupling or phonons, as the bare bands' conductivity masses, averaged over each edge's carriers at 300 K", "program": "The DFT code and BoltzTraP2 26.3.1"}, "notes": ["A carrier's mass is the harmonic mean over directions.", "The distance to the next band is the least at one k-point, among the states within 0.1 eV of the edge.", "A density-of-states mass gives the effective density of states at 300 K, and can lie under the conductivity mass where a band isn't parabolic.", "Coordinates of k are in the reciprocal axes of the conventional cell.", "The remaining notes are on the crystal's structure and ground state.", "In a crystal of molecules, the gap in r²SCAN+rVV10 was typically 35 to 45% narrower than by G₀W₀ in our tests."], "values": {"electron_mass_mₑ": 9.5, "electron_masses_by_direction_mₑ": {"at 13° from [111]": 5.3, "at 29° from [10−1]": 10, "at 23° from [1−10]": 32}, "electron_density_of_states_mass_mₑ": 6.9, "effective_density_of_conduction_states_at_300_K_per_cm3": 4.5e+20, "conduction_bottom_at": "Γ", "distance_to_the_next_conduction_band_eV": 0.0, "hole_mass_mₑ": 12, "hole_masses_by_direction_mₑ": {"at 13° from [1−1−1]": 6.2, "at 25° from [11−1]": 16, "at 28° from a": 30}, "hole_density_of_states_mass_mₑ": 7.5, "effective_density_of_valence_states_at_300_K_per_cm3": 5.1e+20, "valence_top_at": "zone-boundary point k = (0.5, 0.5, 0)", "distance_to_the_next_valence_band_eV": 0.0}, "structure": {"cell": {"a": 6.835, "b": 9.739, "c": 10.838, "alpha": 88.02, "beta": 85.48, "gamma": 86.29}, "sites": [["C", "2i", -0.0112, 0.3078, 0.154], ["C", "2i", -0.014, 0.4436, 0.1896], ["C", "2i", 0.0207, 0.2318, 0.9462], ["C", "2i", 0.0384, 0.8675, 0.3792], ["C", "2i", 0.0428, 0.1508, 0.7314], ["C", "2i", 0.0727, 0.805, 0.1641], ["C", "2i", 0.0847, 0.2043, 0.2227], ["C", "2i", 0.076, 0.475, 0.2947], ["C", "2i", 0.1765, 0.2371, 0.3266], ["C", "2i", 0.173, 0.373, 0.3646], ["C", "2i", 0.2406, 0.8385, 0.3835], ["C", "2i", 0.2771, 0.7786, 0.1695], ["C", "2i", 0.2772, 0.4104, 0.474], ["C", "2i", 0.3169, 0.7466, 0.9454], ["C", "2i", 0.352, 0.891, 0.8915], ["C", "2i", 0.3612, 0.7955, 0.2821], ["C", "2i", 0.4307, 0.6378, 0.8663], ["H", "2i", 0.0505, 0.0988, 0.5395], ["H", "2i", 0.0871, 0.4761, 0.8648], ["H", "2i", 0.0892, 0.0987, 0.1936], ["H", "2i", 0.0719, 0.5809, 0.3229], ["H", "2i", 0.1994, 0.1319, 0.7387], ["H", "2i", 0.2287, 0.5137, 0.5042], ["H", "2i", 0.2545, 0.156, 0.3779], ["H", "2i", 0.252, 0.3382, 0.5521], ["H", "2i", 0.2775, 0.9702, 0.9502], ["H", "2i", 0.2976, 0.9026, 0.7994], ["H", "2i", 0.3974, 0.6498, 0.7697], ["H", "2i", 0.3988, 0.5347, 0.9011], ["H", "2i", 0.4359, 0.4078, 0.4509], ["H", "2i", 0.4127, 0.3495, 0.1286], ["H", "2i", 0.5097, 0.9058, 0.8835], ["H", "2i", 0.517, 0.7717, 0.2888], ["H", "2i", 0.4651, 0.27, 0.9302], ["O", "2i", 0.2019, 0.2325, 0.9471], ["N", "2i", 0.1017, 0.7252, 0.9552], ["N", "2i", 0.3861, 0.729, 0.0692], ["Cl", "2i", 0.3423, 0.8574, 0.5236]], "relaxed_in": "r²SCAN+rVV10", "starting_structure": "a measured one from the Crystallography Open Database"}, "ground_state": {"method": "r²SCAN+rVV10", "program": "dft", "energy_above_hull_meV_per_atom": 184, "magnetic_order": "none"}, "notes_on_the_results": {"notes": ["The remaining notes are on the crystal's structure and ground state.", "Its volume ends 7% smaller than in the measured structure from which it began. The calculation leaves out thermal and zero-point expansion."], "on_the_method": {"known_error": "We have no test on crystals of molecules or on bands as narrow as its electrons' and holes', whose masses depend strongly on the functional, and whose real carriers often hop as small polarons."}}, "run_times": {"this_property": ["r²SCAN+rVV10 single point with band energies, 5 runs (76 atoms, 18 k-points): from 11 s (bands at 28 k-points) to 2.6 min (bands at 320 k-points) on 16 vCPUs, summing to 6.5 min.", "BoltzTraP2, band interpolation and Boltzmann transport (76 atoms, 4 bands, 298 irreducible k-points): 3 s on 4 vCPUs (Intel Xeon).", "Together these used 1.7 vCPU-hours."]}}